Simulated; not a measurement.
{"formula": "InF3", "space_group": "Pm-3m", "property": "large polarons", "method": {"name": "r²SCAN, by Fröhlich's model and Feynman's solution of it, from the band masses, the Born charges and the vibrations at Γ", "program": "dft", "known_error": "In our tests on six simple semiconductors and halides, the electrons' coupling lay within 20% of the value that follows from measurements in five (listed by Devreese, arXiv:cond-mat/0004497) and was half of it in CuCl (whose measured phonon we took from memory), and holes, edges of d or f bands and compounds of Pb, Bi or Po weren't tested."}, "notes": ["Spin–orbit coupling is left out. Where an edge is made of the levels of In, other than s levels, it can change that carrier's mass severalfold, and the other values change with the mass.", "Masses are in electron masses, at the polar phonons' energy from each band edge, and α is the Fröhlich coupling. The model leaves out short-range forces, which can trap a carrier whatever its α.", "The remaining notes are on the crystal's structure and ground state.", "The gap of a halide in r²SCAN is typically 25 to 35% too narrow, by our tests."], "caution": "Some of these results are doubtful; see the notes after them.", "structure": {"cell": {"a": 4.136}, "sites": [["In", "1a", 0, 0, 0], ["F", "3d", 0.5, 0, 0]], "relaxed_in": "r²SCAN", "starting_structure": "a calculated one from the Open Quantum Materials Database"}, "values": {"electron_frohlich_coupling": 3.8, "electron_polaron_binding_meV": 169, "electron_polaron_mass_m_e": 1.0, "hole_frohlich_coupling": 11.4, "hole_polaron_binding_meV": null, "hole_polaron_mass_m_e": null, "mean_longitudinal_polar_phonon_meV": 42}, "ground_state": {"method": "r²SCAN", "program": "dft", "energy_above_hull_meV_per_atom": 18, "magnetic_order": "none"}, "notes_on_the_results": {"notes": ["ε∞ is 2.02 and ε₀ is 5.43, and 1/ε∞ − 1/ε₀, as a mean over directions, is 0.310. The longitudinal polar modes that screen most lie between 28 and 78 meV.", "Electrons, at Γ: the conductivity mass is 0.43, and α uses ⟨√m⟩² = 0.43. Summed over the polar modes, α is 3.80, and with a mean phonon of 42 meV the length √(ħ/2mω) is 14.5 Å. The polaron is bound by 169 meV, and its mass is 1.0.", "Holes, at R: the conductivity mass is 3.9, and α uses ⟨√m⟩² = 3.9, over 5 bands. Summed over the polar modes, α is 11.39, and with a mean phonon of 42 meV the length √(ħ/2mω) is 4.8 Å. The polaron is bound by 698 meV, and its mass is 1400. With the band's anisotropy, the coupling is taken to add to the polaron's mass as α = 12.57 would in a round band. The bands' mixing, which is left out, would make the polaron heavier. By direction and band, the masses run from about 0.50 to 35 or more, so one mass stands for them only roughly. The polaron's binding and mass count as no value, since so strongly coupled a carrier may well trap itself and hop, which a large polaron's model doesn't describe.", "The remaining notes are on the crystal's structure and ground state.", "The crystal's relaxation began in space group R-3m with 4 atoms in the primitive cell, and ended within 0.03 Å of the higher symmetry of space group Pm-3m.", "The crystal lies 18 meV per atom above another structure of this formula, a measured one (COD 1535574) in space group R-3c."]}, "run_times": {"this_property": ["r²SCAN DFPT Γ-point phonons, permittivity and Born charges with their ground state (4 atoms, 128 k-points, further k-points of its own for the field's response): 20 s on 4 vCPUs (Intel Xeon).", "r²SCAN single point with band energies, 2 runs (4 atoms, 128 k-points, bands at 49 k-points): 5 s each on 4 vCPUs (Intel Xeon).", "Together these used 2.0 vCPU-minutes."]}}